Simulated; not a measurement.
{"formula": "Cd3BeTe4", "space_group": "P-43m", "property": "orbital make-up of the electronic states", "method": {"name": "r²SCAN+rVV10, with Löwdin's projections of the states", "program": "our DFT code", "known_error": "In our tests on 61 crystals, our DFT code and VASP agreed within 0.05 eV on a centre and 1 point on a share nine times in ten, but another choice of orbitals often changes a share by 10 to 60% of itself, and typically moves a centre by 0.1 eV, or by 0.3 for an early metal's d and 0.7 for a metal's p."}, "notes": ["Our DFT code projects the states on free atoms' orbitals, made orthogonal by Löwdin's method, and our own script averages over energy, so counts and shares are approximate.", "A shell's centre is the mean energy of the middle 80% of its filled states, over all its element's atoms, and its marks are the means around their 10% and 90% points. Its count includes its share of the bonds, so a formally empty shell has one too.", "In our tests against measurement (in arXiv:1505.05245 and arXiv:2007.11150), r²SCAN put the d states of Zn and Cd 1.6 to 3.2 eV too high.", "Energies are from the valence-band top, and states are counted down to −17 eV. A shell may have gaps between its marks, so its centre is a mean and needn't be a level. Weight in a distant band can pull a mark far out, and the centre too.", "The shares of the highest filled and the lowest empty state are means over any states that are degenerate with them. Those within 0.3 eV can differ, since a flatter band nearby can outweigh that state.", "These states are calculated without spin–orbit coupling, which would split Te 5p.", "The remaining notes are on the crystal's structure and ground state.", "The gap in r²SCAN+rVV10 is typically 20 to 30% too narrow, by our tests.", "With spin–orbit coupling a gap in r²SCAN+rVV10 is usually too narrow, so it needn't be nearer the real one than the gap without."], "caution": "Some of these results are doubtful; see the notes after them.", "values": {"filled_shells": {"Cd 4d": {"electrons_per_atom": 10.0, "centre_eV": -8.31, "lower_mark_eV": -8.5, "upper_mark_eV": -8.0}, "Te 5s": {"electrons_per_atom": 1.8, "centre_eV": -10.84, "lower_mark_eV": -11.4, "upper_mark_eV": -7.5}, "Te 5p": {"electrons_per_atom": 4.8, "centre_eV": -2.12, "lower_mark_eV": -4.4, "upper_mark_eV": -0.6}}, "shares_within_0.3_eV_of_the_valence_band_top_percent": {"Te 5p": 93, "Cd 4d": 3, "the rest": 4}, "shares_within_0.3_eV_of_the_conduction_band_bottom_percent": {"Te 5s": 26, "Te 5p": 9, "the rest": 64}, "shares_of_the_highest_filled_state_percent": {"Te 5p": 94, "Cd 4d": 3, "the rest": 3}, "shares_of_the_lowest_empty_state_percent": {"Te 5s": 30, "Te 5p": 2, "the rest": 68}}, "structure": {"cell": {"a": 6.294}, "sites": [["Cd", "3c", 0, 0.5, 0.5], ["Be", "1a", 0, 0, 0], ["Te", "4e", 0.2278, 0.2278, 0.2278]], "relaxed_in": "r²SCAN+rVV10", "starting_structure": "a calculated one, made by putting other elements into a structure from the Materials Project or the Crystallography Open Database and relaxing it with the learned potential PET-OMat"}, "ground_state": {"method": "r²SCAN+rVV10", "program": "our DFT code", "energy_above_hull_meV_per_atom": 30, "magnetic_order": "none"}, "notes_on_the_results": {"notes": ["At the conduction-band bottom the band is so light that few k-points lie near it, so the shares within 0.3 eV of it may be off by 10 points.", "The rest of the states lies in shells that aren't named, such as most elements' outer s, or in no orbital, as between the atoms. At the conduction-band bottom it is so large that the named shells are a poor description. Most metals' empty p shells aren't projected on, so their neighbours' counts and shares take in part of that weight."]}, "run_times": {"this_property": ["Our DFT code, r²SCAN+rVV10 single point with density of states (8 atoms, 4×4×4 k-mesh, 9×9×9 k-mesh for the density of states): 10 s on 16 vCPUs (AMD EPYC)."]}}